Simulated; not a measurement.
{"formula": "C15H14BrN2O3V", "space_group": "Pc", "property": "orbital make-up of the electronic states", "method": {"name": "r²SCAN+rVV10, with Löwdin's projections of the states", "program": "our DFT code", "known_error": "In our tests on 61 crystals, our DFT code and VASP agreed within 0.05 eV on a centre and 1 point on a share nine times in ten, but another choice of orbitals often changes a share by 10 to 60% of itself, and typically moves a centre by 0.1 eV, or by 0.3 for an early metal's d and 0.7 for a metal's p."}, "notes": ["Our DFT code projects the states on free atoms' orbitals, made orthogonal by Löwdin's method, and our own script averages over energy, so counts and shares are approximate.", "A shell's centre is the mean energy of the middle 80% of its filled states, over all its element's atoms, and its marks are the means around their 10% and 90% points. Its count includes its share of the bonds, so a formally empty shell has one too.", "What a shell has below the lowest energy that is counted, as in the 2s bands of N, O and F, is left out, so its count can be short.", "Energies are from the valence-band top, and states are counted down to −12 eV. A shell may have gaps between its marks, so its centre is a mean and needn't be a level. Weight in a distant band can pull a mark far out, and the centre too.", "The shares of the highest filled and the lowest empty state are means over any states that are degenerate with them. Those within 0.3 eV can differ, since a flatter band nearby can outweigh that state.", "The rest of the states lies in shells that aren't named, such as most elements' outer s, or in no orbital, as between the atoms. Most metals' empty p shells aren't projected on, so their neighbours' counts and shares take in part of that weight.", "These states are calculated without spin–orbit coupling, which would split Br 4p.", "The remaining notes are on the crystal's structure and ground state.", "In a crystal of molecules, the gap in r²SCAN+rVV10 was typically 35 to 45% narrower than by G₀W₀ in our tests."], "structure": {"cell": {"a": 12.604, "b": 6.136, "c": 9.48, "beta": 91.77}, "sites": [["N", "2a", -0.0013, 0.1638, 0.0061], ["N", "2a", 0.1913, 0.3212, 0.9659], ["H", "2a", 0.014, 0.0561, 0.0885], ["H", "2a", 0.1571, 0.4196, 0.6048], ["H", "2a", 0.1604, 0.3139, 0.1798], ["H", "2a", 0.2859, 0.4074, 0.4593], ["H", "2a", 0.387, 0.0809, 0.0984], ["H", "2a", 0.4131, 0.3303, 0.2903], ["H", "2a", 0.5216, 0.1726, 0.5096], ["H", "2a", 0.6158, 0.0229, 0.2912], ["H", "2a", 0.6961, 0.3377, 0.7457], ["H", "2a", 0.7143, 0.2917, 0.4424], ["H", "2a", 0.8726, 0.4287, 0.8438], ["H", "2a", 0.8917, 0.1966, 0.5451], ["H", "2a", 0.9741, 0.4229, 0.1498], ["H", "2a", 0.997, 0.5038, 0.9729], ["V", "2a", 0.1167, 0.0558, 0.8597], ["C", "2a", 0.0191, 0.3885, 0.0557], ["C", "2a", 0.1369, 0.4098, 0.0867], ["C", "2a", 0.2678, 0.4326, 0.9142], ["C", "2a", 0.3243, 0.1466, 0.7464], ["C", "2a", 0.3325, 0.3616, 0.8009], ["C", "2a", 0.3938, 0.0826, 0.6408], ["C", "2a", 0.4083, 0.5058, 0.7478], ["C", "2a", 0.4682, 0.2255, 0.5903], ["C", "2a", 0.4743, 0.4378, 0.6433], ["C", "2a", 0.6932, 0.0169, 0.8371], ["C", "2a", 0.7384, 0.2192, 0.8109], ["C", "2a", 0.7486, 0.1333, 0.421], ["C", "2a", 0.8382, 0.2716, 0.8671], ["C", "2a", 0.8482, 0.0819, 0.4784], ["C", "2a", 0.8933, 0.1203, 0.9508], ["O", "2a", 0.0519, 0.1371, 0.7184], ["O", "2a", 0.0894, 0.1946, 0.3969], ["O", "2a", 0.2559, 0.0054, 0.7933], ["Br", "2a", 0.5742, 0.368, 0.065]], "relaxed_in": "r²SCAN+rVV10", "starting_structure": "a measured one from the Crystallography Open Database"}, "values": {"filled_shells": {"N 2p": {"electrons_per_atom": 3.7, "centre_eV": -5.11, "lower_mark_eV": -9.4, "upper_mark_eV": -1.4}, "H 1s": {"electrons_per_atom": 0.7, "centre_eV": -5.74, "lower_mark_eV": -10.0, "upper_mark_eV": -2.7}, "V 3d": {"electrons_per_atom": 3.0, "centre_eV": -3.1, "lower_mark_eV": -5.4, "upper_mark_eV": -2.0}, "C 2p": {"electrons_per_atom": 2.8, "centre_eV": -4.89, "lower_mark_eV": -9.3, "upper_mark_eV": -1.0}, "O 2p": {"electrons_per_atom": 4.7, "centre_eV": -2.7, "lower_mark_eV": -6.0, "upper_mark_eV": -1.0}, "Br 4p": {"electrons_per_atom": 5.0, "centre_eV": -2.5, "lower_mark_eV": -5.5, "upper_mark_eV": -1.1}}, "shares_within_0.3_eV_of_the_valence_band_top_percent": {"C 2p": 63, "O 2p": 15, "Br 4p": 10, "N 2p": 8, "V 3d": 1, "H 1s": 1, "the rest": 2}, "shares_within_0.3_eV_of_the_conduction_band_bottom_percent": {"C 2p": 53, "V 3d": 17, "N 2p": 15, "O 2p": 9, "H 1s": 2, "the rest": 4}, "shares_of_the_highest_filled_state_percent": {"C 2p": 59, "O 2p": 16, "Br 4p": 14, "N 2p": 8, "H 1s": 1, "the rest": 2}, "shares_of_the_lowest_empty_state_percent": {"C 2p": 62, "N 2p": 17, "V 3d": 8, "O 2p": 7, "H 1s": 2, "the rest": 4}}, "ground_state": {"method": "r²SCAN+rVV10", "program": "our DFT code", "energy_above_hull_meV_per_atom": 231, "magnetic_order": "none"}, "run_times": {"this_property": ["Our DFT code, r²SCAN+rVV10 single point with density of states (72 atoms, 36 k-points, 270-point k-mesh for the density of states): 6.3 min on 16 vCPUs (Intel Xeon)."]}}